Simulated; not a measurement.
{"formula": "CsTl2AgTe2", "space_group": "Pmc2_1", "property": "Bader charges", "method": {"name": "r²SCAN+rVV10, with Bader's analysis of the density", "program": "our DFT code", "known_error": "In our tests on over 100 crystals, our DFT code's and VASP's mean charges of an element differed by 0.01 e in the median, and by about 0.3 e at most, in perchlorates, where our DFT code's match a calculation with all the electrons."}, "notes": ["Sites are numbered by element in the order of the structure's list, and are given only where an element's atoms differ by 0.05 e or more.", "A Bader charge is not an oxidation state: in a salt it's usually smaller, and in an alloy it also counts how the atoms share the space.", "Our own script averages the atoms' charges, and gives any maximum of the density on a bond between two like atoms of a non-metal or metalloid to those atoms.", "The values leave out spin–orbit coupling.", "The remaining notes are on the crystal's structure and ground state.", "r²SCAN+rVV10 puts Cu's and Ag's filled d levels too high, so such a compound's gap is typically 0.6 to 1.1 eV too narrow, and can close.", "With spin–orbit coupling a gap in r²SCAN+rVV10 is usually too narrow, so it needn't be nearer the real one than the gap without."], "structure": {"cell": {"a": 4.835, "b": 11.326, "c": 7.91}, "sites": [["Cs", "2a", 0, 0.0055, 0], ["Tl", "2a", 0, 0.3768, 0.3356], ["Tl", "2b", 0.5, 0.4112, 0.9834], ["Ag", "2b", 0.5, 0.2814, 0.58], ["Te", "2a", 0, 0.2907, 0.7541], ["Te", "2b", 0.5, 0.1929, 0.2493]], "relaxed_in": "r²SCAN+rVV10", "starting_structure": "a calculated one from the Alexandria database"}, "values": {"mean_charges_e": {"Cs": 0.75, "Tl": 0.38, "Ag": 0.06, "Te": -0.78}, "charges_of_unlike_sites_e": {"Te1": -0.71, "Te2": -0.85}, "mean_basin_volumes_Å3": {"Cs": 38.9, "Tl": 31.5, "Ag": 25.3, "Te": 44.5}}, "ground_state": {"method": "r²SCAN+rVV10", "program": "our DFT code", "energy_above_hull_meV_per_atom": 44, "magnetic_order": "none"}, "run_times": {"this_property": ["Our DFT code, r²SCAN+rVV10 single point with Bader charges (12 atoms, 96 k-points): 82 s on 4 vCPUs (Intel Xeon)."]}}